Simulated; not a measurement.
{"step": "CH3C(C)CHC(C)CH3* → CH3C(C)CHC(C)CH2* + H*", "covered_by": "O*, 4 in the cell, or 3.9 a nm²", "face": "Ru(0001)", "about": "Part of a network of reactions for the thermal atomic layer deposition of Ru on itself. The slab was cut from the crystal at rev-vdW-DF2's lattice (a = 2.711, c = 4.276 Å), and is 6.4 Å thick, with its lowest 50% of atoms held. In rev-vdW-DF2's tests of this slab with Cl, CO and an adatom, a finer k-mesh than the energies' moved an energy of adsorption by up to 0.01 eV (0.5%), a wider cell (where the site was the same) by 0.01 eV (0.6%), and more held layers by 0.07 eV (3.3%), where the percentages are of those energies' mean size.", "method": "Plane-wave PAW DFT in our DFT code. rev-vdW-DF2 made the structures and vibrations, from starts that learned potentials proposed, and r²SCAN+rVV10, optB88-vdW and RPBE are single points on those structures. optB88-vdW is close kin to rev-vdW-DF2, so their agreement shows little. RPBE has no dispersion, so it binds large fragments too weakly, to the slab and to each other. A star marks what is adsorbed. Energies are electronic, with no zero-point energy unless they say so. PET-MAD ran with D3 dispersion. The slab is Ru64, with its lowest 32 atoms held, in a cell of 1.02 nm² by 25 Å, with a dipole correction. Its k-mesh is 2×2 shifted for structures and 3×3 shifted for energies, which are extrapolated from a Gaussian smearing of 0.2 eV. Each energy had a search for lower electronic states. rev-vdW-DF2's also tested for a magnet, and the other methods have spin only where it found one. In a bond or a structure the slab's atoms are marked (s) and the layer's (l), and z is from the slab's highest atom under the layer alone. Atoms count as bonded within 1.22 times the sum of their covalent radii plus 0.1 Å, and hollows of different stacking aren't told apart. Wavenumbers are with the slab held still, so by the reduced mass the stretch of a bond to one of its atoms is too low, by up to about half where that atom is much the lighter. The layer is held still too, so the stretch of a heavy atom's bond to one of its light atoms can be several times too low. The layer's copies are spectators, and whatever the equation names is added to them. Every structure has that same count, which stay whole on the slab but are arranged anew, and its energy is taken against the layer alone, as its own search arranged it, which needn't be the lowest way. What is added can squeeze the spectators into the rest of a small cell, which can cost more than on a wide face at this coverage. Only a metal atom that is added, bare or in a complex, may bond to spectators, and not if one of its ligands is their like. Any other bond to one counts as another species, and so as another step. Whether such a layer would form, or last at a process's temperature, isn't tested here. Each reactant and product is at its lowest found, in a cell of its own with the whole layer.", "the_layer_alone_in_rev-vdW-DF2": {"copies_by_their_bonds": {"O to 3 Ru": 4}}, "search": "The learned potential PET-MAD began 18 scans and 40 guesses with the bonds half made, tried tops in 112 further arrangements of the spectators, and refined the lowest. DFT tried 2 of its lowest paths, and a lower one may exist. Moves between sites, of the spectators too, are taken to be faster than the step.", "known_errors": ["Against 15 barriers of small molecules on Ru, Rh, Ir and NiAl, derived from measurements (three are those of functionals that match molecular beams, one of them RPBE), the mean absolute error was 0.41 eV (46% of the mean size) in rev-vdW-DF2, 0.50 (55%) in r²SCAN+rVV10, 0.35 (39%) in optB88-vdW and 0.16 (18%) in RPBE. On average rev-vdW-DF2 put the 7 from the gas 0.56 eV (77%) too low, the 5 splittings on the surface 0.29 eV (31%) too low and the 3 recombinations 0.28 eV (22%) too high. In rev-vdW-DF2, 29 differences between them of over 0.2 eV (0.87 on average) were 58% off, and 86% had the right sign. So rev-vdW-DF2 missed our pass mark (0.2 eV and 25%, with differences under 50% off and 85% right in sign). RPBE met it. Trends between faces are barely tested. No measured case had a halogen, a precursor or a large ligand, or was on Mo or a silicide.", "That check is of clean faces. Among spectators only two values were checked, water's binding among O on Ru and CO's barrier to burning among O on Rh (with 0.44 of a layer, against the measured 0.5), and the mean absolute error was 0.18 eV (20% of the mean size) in rev-vdW-DF2, 0.33 (37%) in r²SCAN+rVV10, 0.18 (21%) in optB88-vdW and 0.27 (30%) in RPBE. These are too few for a pass.", "A lower arrangement may exist. A fragment that is no step's reactant has seldom had such a start.", "Of 161 random states and tops on covered faces, a search twice as long from another seed found one lower by over 0.1 eV for 29 (18%), by 1.12 eV at most, and only a higher one for 25. It found one for 1 of the 2 that had none.", "In 14 random cases with no spin in the narrower cells, VASP's r²SCAN+rVV10 gave the saddles' heights over their two ends within 0.008 eV of this program's on average (1.0% of their mean size), and 0.04 eV at worst."], "outcome": "The top is a saddle that was converged on DFT's forces, with a negative curvature along its mode. DFT relaxations from its two sides gave the structures before and after it. Those could stop at 0.05 eV/Å, so either may be a shelf and no true minimum.", "top_above_the_reactants_eV": {"covered": {"rev-vdW-DF2": 1.05, "r²SCAN+rVV10": 1.09, "optB88-vdW": 1.14, "RPBE": 1.25, "range": "0.20 eV, 18% of their mean size (0.09 eV without RPBE)"}, "clean": {"rev-vdW-DF2": 1.02, "r²SCAN+rVV10": 1.06, "optB88-vdW": 1.13, "RPBE": 1.23}}, "top_above_the_products_eV": {"covered": {"rev-vdW-DF2": 0.54, "r²SCAN+rVV10": 0.64, "optB88-vdW": 0.52, "RPBE": 0.48, "range": "0.16 eV, 29% of their mean size (0.12 eV without RPBE)"}, "clean": {"rev-vdW-DF2": 0.94, "r²SCAN+rVV10": 1.07, "optB88-vdW": 0.91, "RPBE": 0.89}}, "reaction_energy_eV": {"covered": {"rev-vdW-DF2": 0.51, "r²SCAN+rVV10": 0.45, "optB88-vdW": 0.63, "RPBE": 0.77, "range": "0.32 eV, 54% of their mean size (0.18 eV without RPBE)", "signs": "agree"}, "clean": {"rev-vdW-DF2": 0.09, "r²SCAN+rVV10": -0.01, "optB88-vdW": 0.22, "RPBE": 0.34}}, "rise_of_the_top_from_the_clean_face_eV": {"rev-vdW-DF2": 0.77, "r²SCAN+rVV10": 0.9, "optB88-vdW": 0.76, "RPBE": 0.88, "range": "0.14 eV, 17% of their mean size (0.14 eV without RPBE)", "signs": "agree"}, "rates": {"about": "By transition-state theory, at kT/h over the highest in free energy of the top and the two sides, with no tunnelling, diffusion or count of equivalent paths. Where two fragments meet, a constant is per site, and is to be multiplied by both coverages. The adsorbate's atoms vibrate harmonically on a rigid slab, with imaginary modes and those under 50 cm⁻¹ raised to that, which understates the entropy of what is loosely bound. They leave out the layer's own vibrations and the entropy of its arrangements.", "°C": [200, 300, 400], "forward": {"rev-vdW-DF2_zero_point_change_to_the_top_eV": -0.14, "rev-vdW-DF2_prefactor_over_the_top_at_300_°C_per_s": "2.6e+12", "log10_rate_constant_per_s": {"rev-vdW-DF2": [2.7, 4.5, 5.7], "r²SCAN+rVV10": [2.3, 4.1, 5.4], "optB88-vdW": [1.7, 3.6, 5.0], "RPBE": [0.5, 2.6, 4.1], "range": [2.2, 1.9, 1.6], "range_without_RPBE": [1.0, 0.9, 0.7]}}, "backward": {"rev-vdW-DF2_zero_point_change_to_the_top_eV": -0.02, "rev-vdW-DF2_prefactor_over_the_top_at_300_°C_per_s": "9.1e+12", "log10_rate_constant_per_s": {"rev-vdW-DF2": [7.4, 8.4, 9.1], "r²SCAN+rVV10": [6.3, 7.5, 8.4], "optB88-vdW": [7.6, 8.6, 9.3], "RPBE": [8.0, 8.9, 9.6], "range": [1.7, 1.4, 1.2], "range_without_RPBE": [1.3, 1.1, 0.9]}}}, "in_rev-vdW-DF2": {"apart": {"CH3C(C)CHC(C)CH3*": "C to 3 Ru (×2); C to 1 Ru (×2)", "CH3C(C)CHC(C)CH2*": "C to 3 Ru (×2); C to 1 Ru (×4)", "H*": "H to 3 Ru"}, "along_the_path": {"before": {"eV_against_the_top_on_the_structures_mesh": -1.06, "parting_C3–H5_Å": 1.1, "bonded": "C to 3 Ru (×2); C to 1 Ru (×2)"}, "top": {"eV_against_the_top_on_the_structures_mesh": 0.0, "parting_C3–H5_Å": 1.63, "bonded": "C to 3 Ru (×2); C to 1 Ru (×4); H to 1 Ru"}, "after": {"eV_against_the_top_on_the_structures_mesh": -0.5, "parting_C3–H5_Å": 2.66, "bonded": "C to 3 Ru (×2); C to 1 Ru (×4); H to 3 Ru"}}, "at_the_top": {"bonds_to_the_slab_Å": {"C1–Ru(s)": [1.95, 1.99, 2.17], "C2–Ru(s)": [2.16], "C3–Ru(s)": [2.43], "H5–Ru(s)": [1.64], "C7–Ru(s)": [2.45], "C9–Ru(s)": [2.28], "C10–Ru(s)": [1.99, 2.05, 2.08]}, "own_bonds_Å": {"C1–C2": 1.43, "C2–C3": 1.5, "C2–C7": 1.43, "C7–C9": 1.48, "C9–C10": 1.43, "C9–C11": 1.51}, "bader_charge_e": -0.96, "bader_charges_e": {"C1": -0.48, "C2": -0.06, "C3": -0.1, "C7": -0.08, "C9": -0.05, "C10": -0.45, "C11": 0.03}, "work_function_eV": {"the_layer_alone": 5.46, "with_it": 4.73}, "wavenumbers_cm-1": "827i 129 149 195 215 256 267 307 355 381 390 451 477 526 544 610 632 691 774 871 890 927 992 1008 1070 1106 1146 1177 1290 1324 1353 1385 1391 1426 1437 1925 2922 2972 2984 3037 3040 3047", "to_the_nearest_spectators_Å": ["H5–O(l) 2.64", "H8–O(l) 2.70", "H12–O(l) 2.78"], "structure_Å": "C1 0.00 0.00 1.19; C2 -1.09 -0.44 2.02; C3 -2.17 0.55 2.32; H4 -1.78 1.46 2.77; H5 -3.43 1.29 1.58; H6 -2.97 0.10 2.94; C7 -1.13 -1.85 2.25; H8 -2.02 -2.25 2.76; C9 0.01 -2.79 2.15; C10 1.13 -2.47 1.32; C11 0.03 -3.92 3.15; H12 -0.94 -4.44 3.17; H13 0.22 -3.52 4.16; H14 0.82 -4.64 2.92; Ru(s) -1.48 -1.03 -0.03; Ru(s) 1.30 -0.96 0.04; Ru(s) -0.09 1.49 -0.07; Ru(s) -2.76 1.27 0.08; Ru(s) -0.15 -3.35 -0.05; Ru(s) 2.60 -3.28 0.14; O(l) -5.59 -0.16 1.18; O(l) -4.24 -2.62 1.27; O(l) -2.78 -5.02 1.18"}}, "run_times": ["a search for a fragment's layers with the learned potential PET-MAD (82 atoms): 707 s on 16 vCPUs (AMD EPYC).", "anneals by molecular dynamics, and relaxations with a learned potential, and not DFT (68 atoms): 100 s on one shared H100.", "relaxations with a learned potential, and not DFT (68 atoms): 1 s on one shared H100.", "rev-vdW-DF2 relaxation of a slab in our DFT code, 5 runs (68 atoms): 27 to 138 s each on 16 vCPUs (AMD EPYC, Intel Xeon).", "rev-vdW-DF2 single point on a slab in our DFT code, with a search for lower electronic states, 4 runs (68 to 82 atoms): 25 to 281 s each on 16 vCPUs (AMD EPYC, Intel Xeon).", "a search for a fragment's poses with the learned potential PET-MAD (78 atoms): 294 s on 16 vCPUs (AMD EPYC).", "a search for a step's saddles with the learned potential PET-MAD, 2 runs (78 to 82 atoms): 747 to 1,638 s each on 16 vCPUs (AMD EPYC).", "a search for a fragment's poses among spectators with the learned potential PET-MAD (82 atoms): 370 s on 16 vCPUs (Intel Xeon).", "rev-vdW-DF2 search for a saddle and its ends in our DFT code, with the learned potential PET-MAD choosing the steps (82 atoms): 1,158 s on 16 vCPUs (Intel Xeon).", "r²SCAN+rVV10 single point on a slab in our DFT code, with a search for lower electronic states, 2 runs (68 to 82 atoms): 167 to 237 s each on 16 vCPUs (AMD EPYC, Intel Xeon).", "optB88-vdW single point on a slab in our DFT code, with a search for lower electronic states, 2 runs (68 to 82 atoms): 125 to 199 s each on 16 vCPUs (Intel Xeon).", "RPBE single point on a slab in our DFT code, with a search for lower electronic states, 2 runs (68 to 82 atoms): 50 to 60 s each on 16 vCPUs (Intel Xeon).", "rev-vdW-DF2 force constants of an adsorbate by finite differences in our DFT code, 3 runs (82 atoms): 361 to 528 s each on 16 vCPUs (AMD EPYC)."]}